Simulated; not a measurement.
{"property": "migration barrier of a dopant or an impurity", "host": "Si", "host_structure": "diamond-cubic", "guest": "Au", "defect": "interstitial Au", "charge": 1, "unpaired_electrons": 0, "choice_of_charge": "A rough first look in r²SCAN tried the charges +1, 0 and −1. This one was taken as the lowest of those over part of the gap. It needn't be the stable one at a given Fermi level.", "definition": "The highest point of the lowest path that was found on which the guest can travel without end in at least one direction, counted from the defect's lowest form (a form is a relaxed local minimum), at a fixed charge and spin. As for diffusion in equilibrium, the path needn't pass through that form, though a guest that starts there has to get out of it first. The guest may take a host atom's site while that atom stays beside it (within 3.3 Å for the lowest form, unless the path has a lower one, and about 4.7 Å on the way, or 0.3 Å more in the larger cell). It leaves out the energy to form the defect, and any trapping at others.", "method": "Plane-wave PAW DFT in our DFT code, on the host's r²SCAN lattice, with the supercell fixed and all atoms free. Forms were relaxed from many starts and joined by climbing-image elastic bands, in r²SCAN at 420 eV, in 64 sites with 2×2×2 k-points. The search then went on from its low forms and hops in 216 sites with one mean-value k-point. In all it took 43 relaxations and 14 bands in r²SCAN. r²SCAN's barrier is from single points on the deciding structures, at 520 eV with 2×2×2 k-points. HSE06's adds to each of those the change from r²SCAN to HSE06 in the 64-site cell, where both relaxed the forms and the bands. HSE06 had no search of its own. The barrier has no spin polarisation. Single points at 420 eV, with the searches' k-points, then tested the lowest form and the highest saddle against r²SCAN's triplet and, if that lay under 2.5 eV above, against a start with opposite spins. Warnings about magnetism can come from those. A charged cell has a uniform background, and no correction, which would nearly cancel in a barrier. There is no zero-point, thermal, spin–orbit or added dispersion term.", "known_errors": "Against measured barriers of interstitials, r²SCAN missed 13 in covalent semiconductors, mostly silicon, by 0.11 eV on average (at worst 0.75 too low); 5 of H, Li and He in TiO₂, SnO₂ and In₂O₃ by 0.42 eV on average (at worst 1.15 too low); and 10 loosely measured ones, most in nitrides, by 0.43 eV on average (at worst 1.15 too low). HSE06 did about as well. None was of a halogen or in HfO₂, ZrO₂ or Al₂O₃, and a measured barrier can include trapping or be along a harder direction. The search can miss a lower form or path. A second one, with other random starts and twice the effort, moved 3 of 97 barriers by over 0.1 eV. VASP, on the same structures, came within 0.02 eV of 18 r²SCAN barriers of closed-shell defects in hosts with a gap, on average, and 0.11 at worst.", "migration_barrier_eV": {"r2SCAN": 0.16, "HSE06": 0.11}, "r2SCAN_barrier_is_for_travel": "in all three dimensions", "directions": {"about": "These are r²SCAN's as relaxed, and those by extent count from form A. Directions and planes are in the conventional cell, and stand for their equivalents, which together may span more dimensions than one path does. All but the lowest had a lighter search, and so are upper bounds.", "r2SCAN_barriers_by_extent_of_travel_eV": {"in all three dimensions": 0.17}}, "path": {"about": "Structures and energies here are r²SCAN's as relaxed, before the final single points, and energies count from form A. A letter stands for all of a form's copies by symmetry, and a hop may be taken either way. Up to five of the lowest forms are listed, with those on the path. Other atoms than those named may lie well off their sites.", "forms": {"A": {"r2SCAN_energy_eV": 0.0, "is": "Au between the sites. Nearest to the guest are 6 Si at 2.44 to 2.45 Å."}, "B": {"r2SCAN_energy_eV": 0.17, "is": "Au between the sites. Nearest to the guest are 4 Si at 2.48 to 2.52 Å and 6 Si at 2.74 to 2.83 Å."}}, "hops": [{"hop": 1, "between": ["A", "A"], "largest_moves": "Au by 1.9 Å", "r2SCAN_energies_along_it_eV": [0.0, 0.11, 0.17, 0.14, 0.05, 0.0], "is_the_highest": true}], "a_sequence_of_hops_that_repeats": [1], "at_the_highest_saddle": "Nearest to the guest are 10 Si at 2.47 to 2.84 Å."}, "r2SCAN_as_relaxed_by_sites_in_the_supercell_eV": {"64": 0.17, "216": 0.17, "64, for the larger cell's form and saddle": 0.17}, "structures": {"about": "The cells are the host's r²SCAN ones. The atoms are those within 4.5 Å of the guest, in Å from it, as r²SCAN relaxed them. The saddle needn't lie beside the lowest form.", "space_group": "Fd-3m (227)", "conventional_cell_ang": [[5.444, 0.0, 0.0], [0.0, 5.444, 0.0], [0.0, 0.0, 5.444]], "supercell_ang": [[0.0, -16.332, 0.0], [-16.332, 0.0, 0.0], [0.0, 0.0, -16.332]], "lowest_form": ["Au 0.00 0.00 0.00", "Si -0.75 -0.73 -2.21", "Si -0.75 2.21 0.73", "Si 0.75 -2.21 -0.73", "Si 0.75 0.73 2.21", "Si -2.22 0.74 -0.74", "Si 2.22 -0.74 0.75", "Si 2.02 2.02 -2.02", "Si -2.02 -2.02 2.02", "Si -3.44 -0.68 0.68", "Si 3.45 0.68 -0.68", "Si 0.68 0.68 -3.45", "Si 0.68 3.45 -0.68", "Si -0.68 -3.45 0.68", "Si -0.68 -0.68 3.45"], "highest_saddle": ["Au 0.00 0.00 0.00", "Si -1.40 1.40 -1.48", "Si 1.51 1.38 1.43", "Si -1.38 -1.51 1.43", "Si 1.48 -1.48 -1.43", "Si 0.06 2.73 -0.02", "Si -2.73 -0.06 -0.02", "Si 0.06 -0.06 2.77", "Si 0.05 -0.05 -2.80", "Si 2.84 -0.06 -0.01", "Si 0.06 -2.84 -0.01", "Si -1.32 4.04 1.36", "Si -4.04 1.32 1.36", "Si -1.32 1.32 4.08"]}, "warnings_in_any_run_including_those_set_aside": {"cutoff_below_recommended": "The cutoff of 420 eV is below the recommended 500 eV.", "lost_moment": "An atom or the cell lost its initial magnetic moment.", "barrier_in_doubt": "The path is highest at an end point, so it has no barrier, to the accuracy of force_tolerance.", "no_starting_moments": "The calculation may have missed a lower-energy magnetic state."}, "run_times": ["a first look at one charge, with several r²SCAN relaxations side by side, in our DFT code (65 atoms): 392 s on 16 vCPUs (AMD EPYC).", "a stretch of the search, which is many r²SCAN relaxations and elastic bands, in our DFT code, 2 runs (65 to 217 atoms): 1,163 to 3,708 s each on 16 vCPUs (AMD EPYC).", "r²SCAN single point, in our DFT code, 2 runs (65 atoms): 28 to 34 s each on 16 vCPUs (AMD EPYC).", "r²SCAN single point, at the higher cutoff and on the finer mesh, in our DFT code, 3 runs (217 atoms): 159 to 183 s each on 16 vCPUs (AMD EPYC).", "relaxations in r²SCAN and then in HSE06, in our DFT code, 2 runs (65 atoms): 106 to 110 s each on 16 vCPUs (AMD EPYC).", "elastic bands in r²SCAN and then in HSE06, with their ends' relaxations, in our DFT code (65 atoms): 465 s on 16 vCPUs (AMD EPYC).", "HSE06 single point, in our DFT code (65 atoms): 74 s on 16 vCPUs (AMD EPYC).", "r²SCAN single points that test a closed shell against spin-polarised states, in our DFT code (217 atoms): 344 s on 16 vCPUs (AMD EPYC).", "r²SCAN and HSE06 single points that test a closed shell against spin-polarised states, in our DFT code, 2 runs (65 atoms): 464 to 546 s each on 16 vCPUs (AMD EPYC)."]}